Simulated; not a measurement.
{"formula": "SnTe", "space_group": "Fm-3m", "property": "core-level binding energy in X-ray photoemission", "of": {"line": "Te 3d5/2"}, "method": {"name": "HSE06 without the valence electrons' spin–orbit coupling, with a core electron taken out of one atom in a supercell of 32 atoms, and the valence electrons relaxed (ΔSCF)", "program": "dft", "known_error": "In our tests without moments, this calculation in HSE06 put 15 measured lines of elements past Ti too low by 0.4 to 2.8 eV, so only differences between one element's crystals should be set against measurements."}, "notes": ["Counted from the valence band's top, an energy tells as much of that top as of the atom's charge, and a spectrum that is counted from the Fermi level would lie higher.", "If the valence band's top is mainly of the p states of Te, spin–orbit coupling would raise it, and the energy with it, by tenths of an eV.", "The energies are the calculation's own, with no measured line to set their scale. In the supercell, the DFT code's search for a lower state of the electrons was off. Satellites, vibrations and surfaces are left out.", "The remaining notes are on the crystal's structure and ground state.", "The ground state's two gaps alone don't show whether spin–orbit coupling has inverted the bands."], "caution": "Some of these results are doubtful; see the notes after them.", "values": {"binding_energy_from_the_valence_band_top_eV": null, "counted_from": "the valence band's top"}, "structure": {"cell": {"a": 6.328}, "sites": [["Sn", "4a", 0, 0, 0], ["Te", "4b", 0.5, 0.5, 0.5]], "relaxed_in": "r²SCAN+rVV10", "starting_structure": "a measured one from the Crystallography Open Database"}, "ground_state": {"method": "r²SCAN+rVV10", "program": "dft", "energy_above_hull_meV_per_atom": 0, "magnetic_order": "none"}, "notes_on_the_results": {"notes": ["The hole leaves the supercell charged, and the permittivity with which that is corrected for couldn't be calculated. So the energies are too low, by up to about 1.5 eV in a supercell of the usual size, and aren't counted as this crystal's values. The range over the sites needs no such correction.", "These are the figures that aren't counted. Te 569.80 eV. The same calculation in plain r²SCAN gives 572.61 eV. Part of that difference is the core's own, and alike in all of the element's crystals.", "In HSE06 it has a gap of 1.1 eV on this calculation's k-points, where its ground state's own bands leave none. The zero is that of those few points.", "The remaining notes are on the crystal's structure and ground state.", "The ground state's bands, in r²SCAN+rVV10, touch or overlap only slightly, and that functional can close a real gap."]}, "run_times": {"this_property": ["HSE06 single point (2 atoms, 432 k-points): 10 s on 16 vCPUs (AMD EPYC).", "HSE06 ΔSCF core-level binding energy from a ground state and a spin-polarised core-hole run (32 atoms, 2×2×2 k-mesh): 10 min on 16 vCPUs (AMD EPYC).", "r²SCAN+rVV10 single point (2 atoms, 128 k-points): 4 s on 4 vCPUs (AMD EPYC).", "r²SCAN single point (2 atoms, 432 k-points): 4 s on 4 vCPUs (AMD EPYC).", "r²SCAN ΔSCF core-level binding energy from a ground state and a spin-polarised core-hole run (32 atoms, 2×2×2 k-mesh): 27 s on 16 vCPUs (AMD EPYC).", "Together these used 2.9 vCPU-hours."]}}